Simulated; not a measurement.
{"formula": "GdScO2", "space_group": "R-3m", "property": "orbital make-up of the electronic states", "method": {"name": "r²SCAN, with Löwdin's projections of the states", "program": "our DFT code", "known_error": "In our tests on 61 crystals, our DFT code and VASP agreed within 0.05 eV on a centre and 1 point on a share nine times in ten, but another choice of orbitals often changes a share by 10 to 60% of itself, and typically moves a centre by 0.1 eV, or by 0.3 for an early metal's d and 0.7 for a metal's p."}, "notes": ["Our DFT code projects the states on free atoms' orbitals, made orthogonal by Löwdin's method, and our own script averages over energy, so counts and shares are approximate.", "A shell's centre is the mean energy of the middle 80% of its filled states, over all its element's atoms, and its marks are the means around their 10% and 90% points. Its count includes its share of the bonds, so a formally empty shell has one too.", "What a shell has below the lowest energy that is counted, as in the 2s bands of N, O and F, is left out, so its count can be short.", "r²SCAN puts Gd's filled 4f states about 3 eV too high, and its empty ones too low.", "Energies are from the valence-band top, and states are counted down to −12 eV. A shell may have gaps between its marks, so its centre is a mean and needn't be a level. Weight in a distant band can pull a mark far out, and the centre too.", "The shares of the highest filled and the lowest empty state are means over any states that are degenerate with them. Those within 0.3 eV can differ, since a flatter band nearby can outweigh that state.", "The rest of the states lies in shells that aren't named, such as most elements' outer s, or in no orbital, as between the atoms. Most metals' empty p shells aren't projected on, so their neighbours' counts and shares take in part of that weight.", "The d shells of Gd and Sc are wide enough to take in part of the neighbours' states, so their weight in the filled states can be too high.", "These states are calculated without spin–orbit coupling, which would split Gd 4f.", "The remaining notes are on the crystal's structure and ground state.", "r²SCAN can choose the wrong magnetic order, or give one to a crystal that really has none."], "caution": "The crystal's structure or ground state is in some doubt; see the notes after the results.", "structure": {"cell": {"a": 3.629, "c": 18.304}, "sites": [["Gd", "3a", 0, 0, 0], ["Sc", "3b", 0, 0, 0.5], ["O", "6c", 0, 0, 0.3902]], "relaxed_in": "r²SCAN", "starting_structure": "a calculated one from the Alexandria database"}, "values": {"filled_shells": {"Gd 5d": {"electrons_per_atom": 1.3, "centre_eV": -5.19, "lower_mark_eV": -6.4, "upper_mark_eV": -1.7}, "Gd 4f": {"electrons_per_atom": 7.1, "centre_eV": -5.28, "lower_mark_eV": -5.7, "upper_mark_eV": -4.5}, "Sc 3d": {"electrons_per_atom": 1.5, "centre_eV": -2.4, "lower_mark_eV": -5.9, "upper_mark_eV": -0.4}, "O 2p": {"electrons_per_atom": 4.9, "centre_eV": -5.1, "lower_mark_eV": -6.2, "upper_mark_eV": -4.0}}, "shares_within_0.3_eV_of_the_valence_band_top_percent": {"Sc 3d": 71, "O 2p": 4, "Gd 5d": 2, "Gd 4f": 1, "the rest": 21}, "shares_within_0.3_eV_of_the_conduction_band_bottom_percent": {"Sc 3d": 70, "Gd 5d": 13, "Gd 4f": 3, "O 2p": 3, "the rest": 12}, "shares_of_the_highest_filled_state_percent": {"Sc 3d": 74, "O 2p": 5, "Gd 5d": 2, "Gd 4f": 1, "the rest": 18}, "shares_of_the_lowest_empty_state_percent": {"Sc 3d": 75, "Gd 5d": 14, "O 2p": 3, "Gd 4f": 2, "the rest": 6}}, "ground_state": {"method": "r²SCAN", "program": "our DFT code", "energy_above_hull_meV_per_atom": 101, "magnetic_order": "antiferromagnetic"}, "notes_on_the_results": {"notes": ["The remaining notes are on the crystal's structure and ground state.", "In r²SCAN, a gap as narrow as this crystal's is often half the real one, or less."]}, "run_times": {"this_property": ["Our DFT code, r²SCAN single point with density of states (8 atoms, 9×9×9 k-mesh, 18×18×18 k-mesh for the density of states, spin-polarised): 54 s on 16 vCPUs (AMD EPYC)."]}}